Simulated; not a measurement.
{"formula": "Co10SnB3", "space_group": "Fm-3m", "property": "orbital make-up of the electronic states", "method": {"name": "r²SCAN, with Löwdin's projections of the states", "program": "our DFT code", "known_error": "In our tests on 61 crystals, our DFT code and VASP agreed within 0.05 eV on a centre and 1 point on a share nine times in ten, but another choice of orbitals often changes a share by 10 to 60% of itself, and typically moves a centre by 0.1 eV, or by 0.3 for an early metal's d and 0.7 for a metal's p."}, "notes": ["Our DFT code projects the states on free atoms' orbitals, made orthogonal by Löwdin's method, and our own script averages over energy, so counts and shares are approximate.", "A shell's centre is the mean energy of the middle 80% of its filled states, over all its element's atoms, and its marks are the means around their 10% and 90% points. Its count includes its share of the bonds, so a formally empty shell has one too.", "Energies are from the Fermi level, and states are counted down to −12 eV, or −17 for Sn 5s, Sn 5p and B 2p. A shell may have gaps between its marks, so its centre is a mean and needn't be a level. Weight in a distant band can pull a mark far out, and the centre too.", "Densities of states are of both spins, and are converged to about 5%, except beside narrow peaks and in dips. Those at the Fermi level are averaged over about 0.1 eV, so beside a steep edge they take in its tail.", "The rest of the states lies in shells that aren't named, such as most elements' outer s, or in no orbital, as between the atoms. Most metals' empty p shells aren't projected on, so their neighbours' counts and shares take in part of that weight.", "These states are calculated without spin–orbit coupling, which would split Sn 5p.", "The remaining notes are on the crystal's structure and ground state.", "r²SCAN puts the magnetic metals Cr, Fe and Co too low in energy beside many of their compounds, so one that has been made can seem unstable, most of all where that element is among its competing phases. r²SCAN puts grey tin, the reference for Sn, about 0.1 eV per atom too far below white tin, the metal (against the real difference in Mehl et al., arXiv:2010.07168). So a metal's formation energy can be about 0.1 eV too high for each Sn atom, as our fit to measured intermetallics also finds, with a wide scatter. That changes its energy above the hull only where elemental Sn is a competing phase.", "r²SCAN can give a metal moments that are too large, or that the real one lacks, and can choose the wrong order."], "values": {"filled_shells": {"Co 3d": {"electrons_per_atom": 7.8, "centre_eV": -2.31, "lower_mark_eV": -4.6, "upper_mark_eV": -0.5}, "Sn 5s": {"electrons_per_atom": 1.4, "centre_eV": -8.83, "lower_mark_eV": -10.7, "upper_mark_eV": -4.4}, "Sn 5p": {"electrons_per_atom": 3.0, "centre_eV": -4.49, "lower_mark_eV": -7.0, "upper_mark_eV": -1.6}, "B 2p": {"electrons_per_atom": 2.8, "centre_eV": -4.45, "lower_mark_eV": -6.5, "upper_mark_eV": -1.9}}, "states_at_the_fermi_level_per_eV_per_atom": 0.95, "mean_states_per_eV_per_atom_in_ranges_from_the_fermi_level": {"−1.5 to 0 eV": 1.24, "−0.3 to 0 eV": 1.28, "0 to 0.3 eV": 0.55, "0 to 1.5 eV": 0.67}, "shares_at_the_fermi_level_percent": {"Co 3d": 91, "B 2p": 3, "Sn 5p": 1, "the rest": 4}, "states_at_the_fermi_level_per_eV_per_atom_of_its_element": {"Co 3d": 1.21, "Sn 5s": 0.05, "Sn 5p": 0.19, "B 2p": 0.15}}, "structure": {"cell": {"a": 10.462}, "sites": [["Co", "32f", 0.3853, 0.3853, 0.3853], ["Co", "48h", 0, 0.1685, 0.1685], ["Sn", "8c", 0.25, 0.25, 0.25], ["B", "24e", 0.276, 0, 0]], "relaxed_in": "r²SCAN", "starting_structure": "a calculated one from the Alexandria database"}, "ground_state": {"method": "r²SCAN", "program": "our DFT code", "energy_above_hull_meV_per_atom": 81, "magnetic_order": "ferromagnetic"}, "notes_on_the_results": {"notes": ["Within 1.5 eV of the Fermi level the density of states, per eV and atom and averaged over about 0.1 eV, is highest (1.75) at the lower end of that range. Within 1.5 eV of the Fermi level it is lowest (0.39) at +1.25 eV."]}, "run_times": {"this_property": ["Our DFT code, r²SCAN single point with density of states (28 atoms, 6×6×6 k-mesh, 11×11×11 k-mesh for the density of states, spin-polarised): 45 s on 16 vCPUs (AMD EPYC)."]}}